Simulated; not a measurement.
{"formula": "Sr3LaCu2O8", "space_group": "Amm2", "property": "vacancy", "of": {"defect": "Cu vacancy", "charge": 0}, "method": {"name": "r²SCAN supercell, relaxed in a fixed cell", "program": "dft", "known_error": "In 25 pure metals the vacancy's energy was 0.3 eV from the measured one on average and up to 1.1 eV off; no alloy or metallic compound was checked, and of magnetic compounds only two oxides, whose O vacancies were 0.3 and 0.9 eV too high."}, "notes": ["An element's sites are numbered in the order in which the structure lists them."], "caution": "The crystal's structure or ground state is in some doubt; see the notes after the results.", "structure": {"cell": {"a": 5.446, "b": 5.45, "c": 12.276}, "sites": [["Sr", "2a", 0, 0, 0], ["Sr", "2a", 0, 0, 0.2795], ["Sr", "2b", 0.5, 0, 0.4963], ["La", "2b", 0.5, 0, 0.7763], ["Cu", "2a", 0, 0, 0.637], ["Cu", "2b", 0.5, 0, 0.1363], ["O", "2a", 0, 0, 0.4804], ["O", "2a", 0, 0, 0.7971], ["O", "2b", 0.5, 0, 0.296], ["O", "2b", 0.5, 0, 0.9719], ["O", "8f", 0.2543, 0.2465, 0.6405]], "relaxed_in": "r²SCAN", "starting_structure": "a guess, made by putting other elements into another crystal's structure, and relaxing or resizing it with learned potentials"}, "values": {"formation_energy_with_its_atom_put_in_its_element_eV": null, "element_as": null, "change_of_net_moment_muB": null}, "ground_state": {"method": "r²SCAN", "program": "dft", "energy_above_hull_meV_per_atom": 11, "magnetic_order": "none"}, "notes_on_the_results": {"notes": ["Its energy isn't settled. It changes the moments of atoms over 5.0 Å away by up to 0.4 μB, so either its own holes or electrons have settled far from it, or the whole supercell has turned magnetic. In a supercell of 84 atoms that repeats every 10.9 Å, the calculation gave 4.27 eV for the vacancy on Cu2, against fcc Cu (space group Fm-3m). The cell's net moment changed by 1.66 μB. A lone vacancy's energy in this crystal may be very different, so nothing here counts as a value. A learned potential (PET-OMat) gave DFT its first guess.", "The remaining notes are on the crystal's structure and ground state.", "By the formula's charges, there are holes on its Cu or its anions, which r²SCAN may spread too far. So the real crystal may have moments or a gap, as most other salts with such holes do in our calculations."]}, "run_times": {"this_property": ["The learned potential PET-OMat, relaxations of a supercell with a vacancy (83 atoms, 2 defect positions): 1.9 min on 16 vCPUs (AMD EPYC).", "r²SCAN relaxation in a fixed cell, 9 runs (16 k-points): from 34 s (83 atoms, 5 steps) to 4.8 min (83 atoms, spin-polarised, 8 steps) on 16 vCPUs, summing to 17 min.", "r²SCAN single point, 16 runs: from 39 s (14 atoms, 864 k-points) to 6.8 min (83 atoms, 144 k-points, spin-polarised) on 16 vCPUs, summing to 41 min.", "r²SCAN single point (14 atoms, 96 k-points): 19 s on 4 vCPUs (Intel Xeon).", "r²SCAN single point, 2 runs (83 atoms, 144 k-points, spin-polarised): 10 to 14 min each on 32 vCPUs (Intel Xeon).", "Together these used 29 vCPU-hours.", "Its runs, timed or not, include those on the perfect crystal, but not any shared ones behind its element's energy."]}}